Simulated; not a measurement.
{"formula": "BaYb2CuO5", "space_group": "Pnma", "property": "the elastic constants, and the bulk, shear and Young's moduli", "method": {"name": "small strains, starting from the crystal as relaxed in revPBE+D3", "program": "our DFT code", "run_in": "revPBE+D3", "as_run": ["Our DFT code strained the relaxed crystal, in revPBE+D3."], "in_general": "The cell is strained slightly along each independent direction, its atoms are relaxed, and the elastic constants are read from the stresses, in the ground state's own method and magnetic order. The moduli are Hill's means for a dense polycrystal at 0 K. They say how a perfect crystal gives at first, and nothing of when it yields or breaks. Our DFT code, VASP or ABINIT gives the forces and stresses, and our own scripts fit the constants to them. Outside our DFT code they also relax the atoms, and they correct VASP's stress for its cutoff.", "caveats": ["The ground state's runs didn't search the filling of the open d or f shell, so a state of lower energy, perhaps with a gap, may have been missed."]}, "notes": ["Our DFT code strained the relaxed crystal, in revPBE+D3."], "caution": "Some of these results are doubtful; see the notes after them.", "values": {"bulk_modulus_in_GPa": null, "shear_modulus_in_GPa": null, "Young's_modulus_in_GPa": null}, "structure": {"cell": {"a": 12.046, "b": 5.604, "c": 7.133}, "sites": [["Ba", "4c", 0.0961, 0.25, 0.0677], ["Yb", "4c", 0.2126, 0.25, 0.6129], ["Yb", "4c", 0.4266, 0.25, 0.8919], ["Cu", "4c", 0.3385, 0.25, 0.2786], ["O", "4c", 0.4008, 0.25, 0.58], ["O", "8d", 0.0672, 0.5087, 0.666], ["O", "8d", 0.2287, 0.0055, 0.3534]], "relaxed_in": "revPBE+D3", "starting_structure": "a measured one from the Crystallography Open Database"}, "notes_on_the_results": {"notes": ["Stiffness: no reliable result. A strained cell lies 0.8 meV per atom lower than it would if its stress were linear in the strain, so the stresses give no reliable elastic constants. That can happen where a strain lets an open shell's orbitals or spins settle into another state, or where the crystal is near an instability.", "A linear fit to the stresses all the same gives, in GPa, C₁₁ = 209, C₁₂ = 69.5, C₁₃ = 78.2, C₂₂ = 260, C₂₃ = 60.6, C₃₃ = 161, C₄₄ = 53.3, C₅₅ = 69.8, C₆₆ = 43.9 (atoms relaxed under strains of about 2%, x along a and y in the plane of a and b). Hill's mean of those gives a bulk modulus of 115 GPa and a shear modulus of 59.6 GPa. These numbers may be far off, and don't count as results."]}, "run_times": {"this_calculation": ["Our DFT code, revPBE+D3 relaxation in a fixed cell for the elastic constants, with its SCF unconverged, 6 runs (36 atoms, 252 k-points, spin-polarised): 7.7 to 32 min each on 16 vCPUs, summing to 1.7 h.", "Our DFT code, revPBE+D3 relaxation in a fixed cell for the elastic constants, 7 runs (36 atoms, 252 k-points, spin-polarised): from 8.8 min (4 steps) to 96 min (7 steps) on 16 vCPUs, summing to 5.7 h.", "Our DFT code, revPBE+D3 single point for the elastic constants (36 atoms, 252 k-points, spin-polarised): 11 min on 16 vCPUs (Intel Xeon).", "Together these used 122 vCPU-hours."]}}